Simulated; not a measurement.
{"formula": "AlO(OH)", "space_group": "Cmc2_1", "property": "one free layer's structure and bands, and the energy to peel it off the crystal", "method": {"name": "r²SCAN+rVV10, with HSE06 for the gap that is marked so", "program": "dft", "known_error": "In our tests its exfoliation energies lay within the wide scatter of measurements for three crystals and 35% under the one measurement for a fourth, the gaps of 11 monolayers were on average a fifth narrower than tunnelling spectra give on a substrate (which itself narrows them), and the ionisation energies of three dichalcogenides were within 0.15 eV of the usual values on a substrate, so that with the narrow gaps their affinities came out 0.4 to 0.6 eV too large, while wide-gap BN's ionisation energy was 1.5 eV too small. Those tests were all without HSE06."}, "notes": ["The layers touch through hydrogen atoms and may be held by hydrogen bonds, which hold none of the crystals in our tests.", "The layer's values leave out spin–orbit coupling.", "The shortest contact between the crystal's layers is O–H.", "The layer was relaxed with about 14 Å of vacuum between its images, keeping its symmetry, and wasn't tested for distortions or unstable vibrations. Its cell is converged to about 0.3% by its stress, with any steps made between relaxations in fixed cells.", "The space group and the ground state are the bulk crystal's, as are the sizes of the errors in the later notes, though their warnings about the method hold for the layer too.", "The remaining notes are on the crystal's structure and ground state.", "A real form can lie above another if it is made at high pressure or temperature. DFT can also misrank two forms, as r²SCAN puts rutile above anatase, and hcp Co above bcc.", "The gap in r²SCAN+rVV10 is typically 20 to 30% too narrow, by our tests."], "caution": "Some of these results are doubtful; see the notes after them.", "structure": {"free_layer": {"layer_group_in_its_standard_setting": "pm2_1n", "cell": {"a": 2.873, "b": 3.636, "gamma": 90.0}, "columns": ["element", "x", "y", "height_Å"], "atoms": [["Al", 0.5, 0.5078, -0.842], ["Al", 0.0, 0.0078, 0.842], ["O", 0.0, 0.5076, -2.069], ["O", 0.5, 0.0064, -0.495], ["O", 0.0, 0.5063, 0.495], ["O", 0.5, 0.0076, 2.069], ["H", 0.0, 0.2942, -2.638], ["H", 0.5, 0.7942, 2.638]], "relaxed_in": "r²SCAN+rVV10"}, "bulk_crystal": {"cell": {"a": 2.86, "b": 11.986, "c": 3.696}, "sites": [["Al", "4a", 0, 0.1811, 0], ["O", "4a", 0, 0.2089, 0.5005], ["O", "4a", 0, 0.4214, 0.496], ["H", "4a", 0, 0.479, 0.6886]], "relaxed_in": "r²SCAN+rVV10", "starting_structure": "a measured one from the Crystallography Open Database"}}, "values": {"exfoliation_energy_meV_per_Å2": 59.1, "exfoliation_energy_meV_per_atom": 78, "layer_band_gap_eV": 5.0, "layer_gap_is_direct": true, "layer_valence_top_at": "Γ", "layer_conduction_bottom_at": "Γ", "layer_band_gap_hse06_eV": 5.74, "layer_ionisation_energy_eV": 5.94, "layer_electron_affinity_eV": 0.93, "layer_magnetic_order": "none", "layer_thickness_between_outermost_nuclei_Å": 5.28, "layer_strain_when_freed_percent": {"least": -1.6, "greatest": 0.5}, "layer_spacing_in_the_crystal_Å": 5.99, "shortest_contact_between_layers_Å": 1.65}, "ground_state": {"method": "r²SCAN+rVV10", "program": "dft", "energy_above_hull_meV_per_atom": 14, "magnetic_order": "none"}, "notes_on_the_results": {"notes": ["Where the edges lie is less sure than the gap, since other valleys may come close.", "In HSE06, by the DFT code, at the same positions and without spin–orbit coupling, the layer's gap is 5.74 eV, direct or nearly so. The crystal's gap in HSE06 is 7.34 eV.", "The lowest empty level lies so near the vacuum's that it may be a diffuse state, which spreads out from the layer's faces. Its depth, and so the gap and the affinity, can depend much on the functional.", "The remaining notes are on the crystal's structure and ground state.", "The crystal lies 14 meV per atom above another structure of this formula, a measured one (COD 9005758) in space group Pnma."]}, "run_times": {"this_property": ["r²SCAN+rVV10 single point, 2 runs (8 atoms): 7 s (240 k-points) and 7 s (48 k-points, cell with vacuum) on 4 vCPUs (AMD EPYC).", "r²SCAN+rVV10 relaxation in a fixed cell, 4 runs (8 atoms, 48 k-points, cell with vacuum): from 11 s (4 steps) to 17 s (7 steps) on 4 vCPUs (AMD EPYC), summing to 52 s.", "r²SCAN+rVV10 single point, 7 runs (8 atoms): from 7 s to 11 s (both of those: 240 k-points) on 4 vCPUs (AMD EPYC), summing to 58 s.", "r²SCAN+rVV10 relaxation in a fixed cell (8 atoms, 240 k-points, 6 steps): 13 s on 4 vCPUs (AMD EPYC).", "r²SCAN+rVV10 single point with band energies, 2 runs (8 atoms, 56 k-points, cell with vacuum): 9 s (bands at 8 k-points) and 19 s (bands at 78 k-points) on 4 vCPUs (AMD EPYC).", "HSE06 single point with band energies (8 atoms, 35 k-points, bands at 1 k-point, cell with vacuum): 9 s on 16 vCPUs (AMD EPYC).", "HSE06 single point with band energies (8 atoms, 100 k-points, bands at 1 k-point): 11 s on 16 vCPUs (AMD EPYC).", "Together these used 16 vCPU-minutes."]}}